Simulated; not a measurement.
{"formula": "Sn2Si2O7", "space_group": "P-1", "property": "spin–orbit splittings at the band edges", "method": {"name": "r²SCAN with spin–orbit coupling", "program": "dft", "known_error": "In our tests on 11 semiconductors with no atom heavier than tellurium, r²SCAN's split-off energies were typically 5% under the measured ones (in Carrier and Wei, arXiv:cond-mat/0403409), while its gaps are usually too narrow, and its spin splittings have had only one test against measurement (Sakano et al., arXiv:1205.3005)."}, "notes": ["The bands, and so the gap, were made self-consistent with spin–orbit coupling, with no atom moved.", "The crystal has an inversion, which with time reversal keeps every level twofold, so no band's spins are split.", "Coordinates of k are in the reciprocal axes of the conventional cell.", "The remaining notes are on the crystal's structure and ground state.", "The gap in r²SCAN is typically 20 to 30% too narrow, by our tests."], "values": {"r²SCAN_gap_without_the_coupling_eV": 3.27, "r²SCAN_gap_with_the_coupling_eV": 3.26, "valence_top_at": "near k = (0.42, 0.5, 0.5)", "conduction_bottom_at": "near k = (0.08, −0.15, 0.25)", "valence_spin_splitting_meV": 0, "valence_spin_splitting_coefficient_α_eV_Å": 0, "conduction_spin_splitting_meV": 0, "conduction_spin_splitting_coefficient_α_eV_Å": 0}, "structure": {"cell": {"a": 6.619, "b": 6.682, "c": 12.804, "alpha": 80.32, "beta": 84.9, "gamma": 82.83}, "sites": [["Sn", "2i", 0.0655, 0.2563, 0.3812], ["Sn", "2i", 0.1563, 0.7422, 0.8592], ["Sn", "2i", 0.3476, 0.5802, 0.15], ["Sn", "2i", 0.4232, 0.8098, 0.36], ["Si", "2i", 0.0593, 0.2151, 0.7022], ["Si", "2i", 0.149, 0.2241, 0.9258], ["Si", "2i", 0.3551, 0.1056, 0.1278], ["Si", "2i", 0.4324, 0.7115, 0.6291], ["O", "2i", 0.0587, 0.5717, 0.2701], ["O", "2i", 0.0718, 0.7474, 0.0114], ["O", "2i", 0.1022, 0.8982, 0.3507], ["O", "2i", 0.1179, 0.0888, 0.8287], ["O", "2i", 0.1473, 0.2275, 0.1794], ["O", "2i", 0.2176, 0.7624, 0.7006], ["O", "2i", 0.2368, 0.4365, 0.8789], ["O", "2i", 0.2718, 0.2228, 0.6328], ["O", "2i", 0.3062, 0.0871, 0.0069], ["O", "2i", 0.3618, 0.714, 0.5128], ["O", "2i", 0.4092, 0.8783, 0.1954], ["O", "2i", 0.4129, 0.1204, 0.3633], ["O", "2i", 0.4554, 0.7641, 0.8727], ["O", "2i", 0.4519, 0.5116, 0.3207]], "relaxed_in": "r²SCAN", "starting_structure": "a calculated one from the Materials Project"}, "ground_state": {"method": "r²SCAN", "program": "dft", "energy_above_hull_meV_per_atom": 88, "magnetic_order": "none"}, "notes_on_the_results": {"notes": ["Without the coupling, neither edge is a threefold level that lies clear of the other bands, so no split-off energy is given."]}, "run_times": {"this_property": ["r²SCAN+SOC single point with band energies (44 atoms, 24 k-points, with a search for the band edges over many further k-points): 57 s on 16 vCPUs (AMD EPYC)."]}}